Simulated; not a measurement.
{"what": "Modifying a surface, as before an etch: added F, on Ir(111), with a quarter layer of O in fcc hollows (2×2)", "coverage": "4 F atoms in the cell, which is 3.9 per nm², or 1/4 for each (1×1) cell of the unreconstructed face", "series": "The coverage changes, through 4, 8, 12, 16 and 24 in the cell.", "method": "Plane-wave PAW DFT in our DFT code, with a smooth cutoff centred on 570 eV, a shifted 3×3 mesh, a dipole correction, and Gaussian smearing of 0.2 eV, extrapolated to zero. Slabs and gases were relaxed in r²SCAN+rVV10. RPBE and rev-vdW-DF2 are single points on the r²SCAN+rVV10 structures and lattice, and of those only rev-vdW-DF2 has dispersion. The cell keeps the untreated lattice, so a modified layer can be strained. Energies have no zero-point, thermal or spin–orbit terms, and none is a barrier. Each slab's energy had a search for lower electronic states, spin-polarised ones included. Each gas is the lowest of a few shapes, in each functional's own lowest spin, which needn't be the measured ground state.", "starting_surface": "Ir₆₄O₄, over 101.8 Å². The slab was cut from the bulk crystal, with 4 atomic layers. The lowest 2 are held at the bulk's places.", "search": "Basin hopping with short anneals, on the learned potentials PET-MAD-XS and PET-MAD-S (1.6), which have no spin, tried 6,683 structures, with the added atoms on the surface, in its bonds and beneath it. The lowest structures with other added elements were also tried here, first on a learned potential. The surface's own atoms could move, but none was added or lost. A structure didn't count if a molecule had come off, if two like added atoms had bonded, if one lay among the held atoms, or if it stood over 6 Å above the starting top. DFT calculated 16 of them and relaxed 2, with PET-MAD-S choosing the optimiser's steps. DFT ranked them without spin, apart from the few that had a search for lower states. The lowest in this cell needn't be the real surface's form, nor one that it can reach.", "known_errors": "This kind's check against measurements passed for structures, and missed for energies and levels. In r²SCAN+rVV10, 25 bond lengths of adatoms on metals, Si and Ge were off by a mean 1.3% (0.03 Å), and the commonest site was right in all 30 layers, though for I on Ni(100) the lowest structure was a rebuilt one, and not the measured overlayer. It overbound H, O, Cl and I on metals by a mean 12% of the bond to the free atom (0.41 eV in 14 cases, against a mark of 8%), and by 28% in the four with a halogen. On those 14, rev-vdW-DF2 erred by 12% and RPBE by 5%. They take the lowest calculated coverage, which can be below the measured one. In r²SCAN+rVV10, eight changes of a work function, ionisation energy or electron affinity were off by a mean 38% (0.51 eV, against a mark of 25%), and 11 of 12 measured signs were right. The largest error was 87% (2.6 eV), for O on diamond, where the search found a rebuilt layer that the real surface needn't have. Against nine measured enthalpies of reactions among main-group gases, the bare electronic energies were off by a mean 2% (0.16 eV) in r²SCAN+rVV10, 8% in RPBE, 5% in rev-vdW-DF2 and 2% in HSE06. Against four of tungsten's fluorides, which also lack spin–orbit coupling, r²SCAN+rVV10 overbound by a mean 7% (0.9 eV). Removal energies haven't been checked against measurements, and aren't etch rates. They can jump by several eV between coverages, with how well the hole heals. Of about 1,600 whose remaining atoms another calculation also reached, a fifth were over 10% lower with the rest in its lowest known form. RPBE's removal energies can be far below the others'. In one test each on Si, TiN and HfO₂, relaxing the slabs in RPBE at its own volume raised them by 1, 5 and 19% (up to 0.65 eV), which closed under a fifth of that difference. A second search, twice as hard and from another seed, ended over 0.05 eV a cell above or below the first in 3 of 78 plain overlayers, and in 33 of 76 rebuilt layers. Those 33 differed by a median 3% of the mean reaction energy (0.04 eV), and four by over 10%. On the same structures and one k-point, VASP differed from our DFT code by a mean 0.7% in both 173 reaction energies (0.01 eV) and 100 removal energies (0.03 eV).", "lowest_structure_in_r²SCAN+rVV10": "The added atoms lie on the surface, and break none of its back bonds.", "reaction_energies_eV (negative is downhill)": [{"reaction": "1/2 F₂(g) → F(surface)", "mean_from_the_starting_surface": {"r²SCAN+rVV10": -2.71, "RPBE": -2.18, "rev-vdW-DF2": -2.5}, "methods_on_its_sign": "they agree"}, {"reaction": "F(g) → F(surface)", "mean_from_the_starting_surface": {"r²SCAN+rVV10": -3.57, "RPBE": -3.15, "rev-vdW-DF2": -3.67}, "methods_on_its_sign": "they agree"}, {"reaction": "HF(g) → F(surface) + 1/2 H₂(g)", "mean_from_the_starting_surface": {"r²SCAN+rVV10": 0.1, "RPBE": 0.52, "rev-vdW-DF2": 0.22}, "methods_on_its_sign": "they agree"}], "taking_off_an_atom": {"about": "The energy to take one atom of the surface into the gas, alone or with ligands from within 5 Å. PET-MAD-S ranked up to 12 unlike atoms that have enough within that reach, mostly with only their own and the nearest others, and DFT relaxed what the easiest of those left behind. That had no further search, so each value is an upper bound on its reaction's energy in this cell. A lone atom was taken from a modified site. Bonds and moves are net changes, since a like atom can drop into the hole. Only these products were tried.", "from_this_surface": [{"leaves_as": "IrF(g)", "its_unpaired_electrons_in_r²SCAN+rVV10": 2, "energy_eV": {"r²SCAN+rVV10": 7.98, "RPBE": 6.3, "rev-vdW-DF2": 7.8}, "methods_on_the_sign": "they agree", "bonds_cut": {"Ir–Ir": 9}, "its_ligands": "It had 1 of its 1 ligand already.", "atoms_tried": 2, "largest_move_of_the_rest_Å": 0.04}], "from_the_starting_surface": [{"leaves_as": "Ir(g)", "its_unpaired_electrons_in_r²SCAN+rVV10": 3, "energy_eV": {"r²SCAN+rVV10": 8.62, "RPBE": 7.22, "rev-vdW-DF2": 8.6}, "methods_on_the_sign": "they agree", "bonds_cut": {"Ir–Ir": 9}, "atoms_tried": 2, "largest_move_of_the_rest_Å": 0.04}]}, "the_modified_layer": {"about": "All in r²SCAN+rVV10, as means over each group. For the surface's own atoms, two numbers are the values before and after the modification. Bonds are judged by distance. A back bond joins two of the starting surface's atoms, other than H and terminal groups, and counts as broken once it's 25% longer or another atom has gone into it. ICOHP (more negative for a stronger covalent bond, and not a bond energy) and the bond order ICOBI come from our DFT code's own, still provisional projection, and compare only between bonds of the same elements. Bader's charges are left out where their basins are in doubt. Löwdin's depend on the projection, and show only trends.", "added_atoms": [{"atoms": "4 F, bonded to 1 Ir", "height_over_those_Å": 1.93, "Bader_charge_e": -0.57, "Löwdin_charge_e": -0.48, "F–Ir": {"length_Å": 1.932, "ICOHP_eV": -3.84, "ICOBI": 0.44}}], "lowest_and_highest_added_atom_over_the_starting_top_Å": [0.71, 0.71], "mean_distance_to_the_nearest_like_added_atom_Å": {"F": 5.42}, "the_surface's_atoms": [{"atoms": "4 Ir, bonded to 1 F of the added atoms", "rise_Å": 0.04, "Bader_charge_e": [-0.06, 0.35], "change_of_Löwdin_charge_e": 0.35, "back_bonds_an_atom": {"before": 9.0, "kept": 9.0}, "kept_back_bonds": {"to": "Ir", "length_Å": [2.702, 2.708], "ICOHP_eV": [-1.48, -1.45], "ICOBI": [0.258, 0.247]}}], "broken_back_bonds_in_the_cell": 0}, "levels_eV": {"work_function_before_and_after": {"r²SCAN+rVV10": [5.76, 7.16], "RPBE": [5.43, 6.75], "rev-vdW-DF2": [5.85, 7.14]}, "its_change": {"r²SCAN+rVV10": 1.39, "RPBE": 1.31, "rev-vdW-DF2": 1.29}}, "other_structures": {"others_that_r²SCAN+rVV10_relaxed_to_within_0.01_to_0.2_eV_a_cell": 0, "some_with_other_sites_or_bonds (which needn't be the next lowest)": [{"r²SCAN+rVV10_energy_above_this_one_eV_a_cell": 0.53, "added_atoms": "4 F bonded to 1 Ir. Broken bonds of the surface's own: 2. New ones: 2."}]}, "structure": {"about": "Relaxed in r²SCAN+rVV10, in Cartesian Å, and without its 32 deepest atoms.", "cell": [[10.844, 0.0, 0.0], [-5.422, 9.391, 0.0], [0.0, 0.0, 27.0]], "added": ["F -1.36 3.91 10.53", "F 1.36 8.61 10.53", "F 4.07 3.91 10.53", "F -4.07 8.61 10.53"], "others": ["O 4.07 0.78 9.78", "O 6.78 5.48 9.78", "O 1.36 5.48 9.78", "O 9.49 0.78 9.78", "Ir -0.07 6.30 8.62", "Ir 2.64 1.61 8.62", "Ir 5.35 6.30 8.62", "Ir 8.06 1.61 8.62", "Ir 5.49 1.61 8.62", "Ir -2.64 6.30 8.62", "Ir 0.07 1.61 8.62", "Ir 2.78 6.30 8.62", "Ir -1.36 8.53 8.62", "Ir 1.36 3.83 8.62", "Ir 4.07 8.53 8.62", "Ir 6.78 3.83 8.62", "Ir 1.36 8.61 8.60", "Ir 4.07 3.91 8.60", "Ir -4.07 8.61 8.60", "Ir -1.36 3.91 8.60", "Ir 0.01 9.38 6.39", "Ir -2.70 4.69 6.39", "Ir 2.72 4.69 6.39", "Ir -5.41 9.38 6.39", "Ir 4.06 2.36 6.39", "Ir -2.72 9.39 6.39", "Ir -0.01 4.69 6.39", "Ir 1.35 7.06 6.39", "Ir 2.70 9.39 6.39", "Ir 5.41 4.69 6.39", "Ir -4.07 7.06 6.39", "Ir -1.36 2.36 6.39", "Ir -1.36 7.04 6.39", "Ir 1.35 2.35 6.39", "Ir 4.06 7.04 6.39", "Ir 6.77 2.35 6.39"]}, "run_times": ["r²SCAN+rVV10 relaxation of the starting surface in our DFT code, with other functionals' single points (68 atoms): 1,548 s on 16 vCPUs (AMD EPYC).", "r²SCAN+rVV10 relaxations of a gas in our DFT code, with other functionals' single points, 6 runs (1 to 2 atoms): 29 to 2,480 s each on 8 vCPUs (AMD EPYC, Intel Xeon).", "relaxations with the treatment undone, on the learned potential PET-MAD-S (1.6): 26 s on 32 vCPUs (Intel Xeon).", "r²SCAN+rVV10 relaxations of the surfaces that products leave behind, in our DFT code, with other functionals' single points, 2 runs (67 to 70 atoms): 1,212 to 1,244 s each on 32 vCPUs (AMD EPYC).", "basin hopping on the learned potentials PET-MAD-XS and PET-MAD-S (1.6), 2 runs (72 atoms): 461 to 514 s each on 16 vCPUs (AMD EPYC, Intel Xeon).", "r²SCAN+rVV10 relaxations of a coverage's candidates in our DFT code, with other functionals' single points (72 atoms): 3,022 s on 32 vCPUs (Intel Xeon).", "relaxations with a learned potential, and not DFT (72 atoms): 1 s on one shared H100.", "a look for atoms to remove, on the learned potential PET-MAD-S (1.6): 16 s on 32 vCPUs (AMD EPYC 9755)."]}